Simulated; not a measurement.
{"material": "TiP2", "space_group": "Pnma (62)", "method": "Plane-wave PAW DFT in our DFT code, on a perfect, fully ordered crystal, which may really be disordered, or stable only at another pressure or temperature. The main method, r²SCAN, relaxed it at 0 K within its space group, and searched its primitive cell for a lower electronic or magnetic state. Its Fermi surface is in r²SCAN, PBEsol, LAK (the meta-GGA of Lebeda, Aschebrock and Kümmel) and HSE06, all from that structure and any moments, with no further search. Spin–orbit coupling is left out unless it's named. The interpolated bands were cut into sheets at a row of energies, for a thermal mean at 295 K, and Chambers's formula was summed over the electrons' semiclassical orbits on them, without magnetic breakdown. Except in any section on phonons, the scattering isn't calculated. Every state is assumed to have either the same mean free path λ or the same relaxation time, whose size then cancels from the weak-field Hall coefficient. In PBEsol and HSE06 the sheets are the program's coarser ones, since the run with the usual ones failed. The Hall tensors for assumed scattering in PBEsol and HSE06, at 295 K, and any bands' parts of them, come instead from further runs, in which our own code summed the weak-field limit of Chambers's formula over the sheets' triangles, with no orbits. Those sheets were cut at the usual accuracy.", "definitions": "The Hall tensor R is that of E = (R B) × J, and is negative for electrons. Its mean is a third of its trace. The Hall density is 1/|eR|, from that mean, and counts the carriers only for a single round pocket. ρλ is the resistivity times an equal path, and its mean is that of the mean conductivity. The Hall mobility is the size of the mean R over the mean resistivity, so in an anisotropic metal it mixes directions. It's left out where the anisotropy is extreme, or puts it above the mobility for every choice of axes. The ballistic conductance is per area of the named plane. x lies along a, y in the plane of a and b, and z at right angles to both.", "tests": "Our tests, as shares of a Hall tensor's largest component (or of 0.5e-10 m³/C, if that is more), for assumed scattering: in the main method, finer meshes and sheets moved about 4,000 metals' tensors at 0 K by a median 0.3%, about one in 100 by over 10%, and the worst by 56%. Our own sum over the triangles stands in for the orbits where the usual sheets failed, where ρλ differs over tenfold between directions, or where the tensors at 0 and 295 K lie very far apart. In PBEsol, VASP with BoltzTraP2 repeated 131 cells of up to 8 atoms within a median 2.5% for equal paths and 5% for equal times, though a tenth were over about 20% off, and the worst 73%. The finer settings moved the mean transverse magnetoresistance at 100 T nm by a median 0.3% of itself and up to 20%, where it's over 0.001%. HSE06's k-mesh is twice as coarse as the others', and neither it nor the phonons' meshes were tested.", "lab_check": "Our Hall coefficients missed their lab check, which was fixed beforehand for equal paths. In 15 nonmagnetic compounds at room temperature, two of them silicides and none an aluminide, the main method's differed from the measured ones by a median 59%, with one sign wrong, and 5 of 14 elements' signs were wrong too. For equal times the compounds' differed by 57%, with no sign wrong. With the phonons' own scattering they differed by 39%, with no sign wrong, in the 14 that gave a value. Most of the measurements are of films or were read off figures, and three doubtful ones were left out. Other studies of three of our worst misses, which we looked for only afterwards, differ from those used by up to tenfold and lie nearer to ours, so these figures may overstate our errors up to twofold.", "series": ["The P–Ti system: Hall coefficients", "Crystals in Pnma with 4+4 P and 4 X in the primitive cell: Hall coefficients"], "doubts": ["Some of these results are doubtful; see the notes after them."], "with_the_phonons'_scattering": "Its phonons weren't calculated, so its stability is unchecked too.", "Hall_coefficient_at_295_K_for_assumed_scattering_1e-10_m3_C": {"r²SCAN": {"equal_mean_free_paths": {"field along a": 0.517, "field along b": -23.7, "field along c": -13.7, "mean": -12.3}, "equal_relaxation_times": {"field along a": 7.39, "field along b": -20.5, "field along c": -7.38, "mean": -6.82}}, "PBEsol": {"equal_mean_free_paths": {"field along a": -0.862, "field along b": -21.5, "field along c": -11.7, "mean": -11.3}, "equal_relaxation_times": {"field along a": 4.98, "field along b": -18.8, "field along c": -5.1, "mean": -6.31}}, "LAK": {"equal_mean_free_paths": {"field along a": 1.43, "field along b": -24.0, "field along c": -14.6, "mean": -12.4}, "equal_relaxation_times": {"field along a": 7.86, "field along b": -21.3, "field along c": -8.58, "mean": -7.34}}, "HSE06": {"equal_mean_free_paths": {"field along a": 1.73, "field along b": -24.6, "field along c": -18.2, "mean": -13.7}, "equal_relaxation_times": {"field along a": 9.29, "field along b": -24.2, "field along c": -12.4, "mean": -9.11}}}, "its_mean_for_equal_paths": {"sign": "All 4 methods with a value have it negative, though they share that assumption.", "range_across_methods_1e-10_m3_C": 2.4, "as_percent_of_their_mean_size": 19.0}, "from_that_mean": {"r²SCAN": {"sign": "as of electrons", "Hall_density_1e22_per_cm3": 0.508, "Hall_density_per_atom": 0.0722, "Hall_mobility_for_each_nm_of_path_cm2_V_s": 3.12}, "PBEsol": {"sign": "as of electrons", "Hall_density_1e22_per_cm3": 0.55, "Hall_density_per_atom": 0.0782, "Hall_mobility_for_each_nm_of_path_cm2_V_s": 3.15}, "LAK": {"sign": "as of electrons", "Hall_density_1e22_per_cm3": 0.503, "Hall_density_per_atom": 0.0715, "Hall_mobility_for_each_nm_of_path_cm2_V_s": 2.98}, "HSE06": {"sign": "as of electrons", "Hall_density_1e22_per_cm3": 0.455, "Hall_density_per_atom": 0.0647, "Hall_mobility_for_each_nm_of_path_cm2_V_s": 3.11}}, "by_band_in_r²SCAN_for_equal_paths": {"about": "The bands near the Fermi level, upwards in energy, but for those with next to no part. Two that a screw axis sticks together on a face of the zone count as one.", "bands": [{"percent_of_the_conductivity": 47.5, "part_of_the_mean_Hall_coefficient_1e-10_m3_C": 7.44}, {"percent_of_the_conductivity": 52.5, "part_of_the_mean_Hall_coefficient_1e-10_m3_C": -19.7}]}, "magnetoresistance": {"about": "The rise of the resistivity in a field, in % and to no finer than 0.001, for equal paths. It depends only on the field times the path. A mean is over fields and currents along x, y and z. These values have no lab check.", "transverse_mean": {"r²SCAN": {"100 T nm": 2.6, "1000 T nm": 62.0}, "PBEsol": {"100 T nm": 3.3, "1000 T nm": 74.0}, "LAK": {"100 T nm": 2.4, "1000 T nm": 60.0}, "HSE06": {"100 T nm": 2.6, "1000 T nm": 61.0}}, "longitudinal_mean": {"r²SCAN": {"100 T nm": 0.96, "1000 T nm": 13.0}, "PBEsol": {"100 T nm": 1.2, "1000 T nm": 16.0}, "LAK": {"100 T nm": 0.94, "1000 T nm": 13.0}, "HSE06": {"100 T nm": 1.0, "1000 T nm": 14.0}}, "in_r²SCAN_at_100_T_nm": {"field along x": {"current along x": 0.92, "current along y": 2.2, "current along z": 2.7}, "field along y": {"current along x": 1.5, "current along y": 0.85, "current along z": 1.5}, "field along z": {"current along x": 3.6, "current along y": 4.1, "current along z": 1.1}}}, "Fermi_surface": {"r²SCAN": {"rho_lambda_1e-16_ohm_m2": {"along a": 33.5, "along b": 31.6, "along c": 68.2, "mean": 39.4}, "mean_speed_1e5_m_s": 4.08, "ballistic_conductance_1e15_S_m2": {"(001)": 0.127, "(100)": 0.202, "(010)": 0.215, "(110)": 0.218, "(101)": 0.187, "(011)": 0.205, "(111)": 0.211}}, "PBEsol": {"rho_lambda_1e-16_ohm_m2": {"along a": 29.2, "along b": 30.6, "along c": 60.9, "mean": 36.0}, "mean_speed_1e5_m_s": 3.63, "ballistic_conductance_1e15_S_m2": {"(001)": 0.142, "(100)": 0.231, "(010)": 0.225, "(110)": 0.234, "(101)": 0.211, "(011)": 0.216, "(111)": 0.226}}, "LAK": {"rho_lambda_1e-16_ohm_m2": {"along a": 35.3, "along b": 32.9, "along c": 74.4, "mean": 41.6}, "mean_speed_1e5_m_s": 4.23, "ballistic_conductance_1e15_S_m2": {"(001)": 0.118, "(100)": 0.194, "(010)": 0.206, "(110)": 0.207, "(101)": 0.177, "(011)": 0.196, "(111)": 0.2}}, "HSE06": {"rho_lambda_1e-16_ohm_m2": {"along a": 37.2, "along b": 34.9, "along c": 80.1, "mean": 44.1}, "mean_speed_1e5_m_s": 4.85, "ballistic_conductance_1e15_S_m2": {"(001)": 0.109, "(100)": 0.182, "(010)": 0.192, "(110)": 0.196, "(101)": 0.167, "(011)": 0.183, "(111)": 0.189}}}, "at_0_K": {"Hall_coefficient_1e-10_m3_C": {"r²SCAN": {"equal_mean_free_paths": {"field along a": 1.77, "field along b": -22.4, "field along c": -11.8, "mean": -10.8}, "equal_relaxation_times": {"field along a": 8.03, "field along b": -21.0, "field along c": -7.51, "mean": -6.82}}, "LAK": {"equal_mean_free_paths": {"field along a": 5.73, "field along b": -24.3, "field along c": -10.3, "mean": -9.63}, "equal_relaxation_times": {"field along a": 9.3, "field along b": -22.6, "field along c": -8.95, "mean": -7.41}}, "HSE06": {"equal_mean_free_paths": {"field along a": 24.3, "field along b": -20.9, "field along c": -14.4, "mean": -3.69}, "equal_relaxation_times": {"field along a": 13.9, "field along b": -25.3, "field along c": -17.2, "mean": -9.54}}}, "largest_change_of_a_component_with_finer_meshes_and_sheets_in_r²SCAN": {"equal_mean_free_paths": {"1e-10_m3_C": 0.042, "percent_of_the_largest_component": 0.2}, "equal_relaxation_times": {"1e-10_m3_C": 0.077, "percent_of_the_largest_component": 0.4}}}, "copper_calculated_likewise": {"Hall_coefficient_at_295_K_1e-10_m3_C": {"with_the_phonons'_scattering": {"r²SCAN": -0.399, "PBEsol": -0.389, "RPBE": -0.477}, "equal_mean_free_paths": {"r²SCAN": -0.357, "PBEsol": -0.358, "LAK": -0.35, "HSE06": -0.375}, "equal_relaxation_times": {"r²SCAN": -0.452, "PBEsol": -0.453, "LAK": -0.444, "HSE06": -0.472}}, "transverse_magnetoresistance_at_100_T_nm_percent": {"r²SCAN": 0.027, "PBEsol": 0.027, "LAK": 0.027, "HSE06": 0.028}}, "structure_in_r²SCAN": {"conventional_cell": {"lengths_A": [6.1592, 3.3499, 8.2669], "angles_deg": [90.0, 90.0, 90.0]}, "primitive_vectors_A": [[6.1592, 0.0, 0.0], [0.0, 3.3499, 0.0], [0.0, 0.0, 8.2669]], "fractional_sites": [["Ti", 0.2329, 0.25, 0.166], ["Ti", 0.2671, 0.75, 0.666], ["Ti", 0.7671, 0.75, 0.834], ["Ti", 0.7329, 0.25, 0.334], ["P", 0.0884, 0.25, 0.8625], ["P", 0.4116, 0.75, 0.3625], ["P", 0.9116, 0.75, 0.1375], ["P", 0.5884, 0.25, 0.6375], ["P", 0.1208, 0.25, 0.46], ["P", 0.3792, 0.75, 0.96], ["P", 0.8792, 0.75, 0.54], ["P", 0.6208, 0.25, 0.04]]}, "notes_on_the_results": {"doubts": ["In r²SCAN its ρλ differs 2.2-fold between directions, so a polycrystal's Hall coefficient can lie far from this mean."]}, "run_times": ["r²SCAN relaxation of the crystal, with a search for lower electronic states, in our DFT code (12 atoms): 155 s on 32 vCPUs (AMD EPYC).", "r²SCAN Fermi sheets at 295 K, with their orbits in a magnetic field, in our DFT code (12 atoms): 601 s on 16 vCPUs (AMD EPYC 9755).", "r²SCAN Fermi sheets at 0 K, with their orbits in a magnetic field, in our DFT code, 2 runs (12 atoms): 45 to 50 s each on 16 vCPUs (AMD EPYC, Intel Xeon).", "PBEsol Fermi sheets at 295 K, with their orbits in a magnetic field, in our DFT code, in which at least one calculation stopped for want of memory: 202 s on 16 vCPUs (Intel Xeon).", "PBEsol Fermi sheets at 295 K, with their orbits in a magnetic field, in our DFT code (12 atoms): 68 s on 16 vCPUs (Intel Xeon).", "LAK Fermi sheets at 295 K, with their orbits in a magnetic field, in our DFT code (12 atoms): 589 s on 16 vCPUs (Intel Xeon).", "LAK Fermi sheets at 0 K, with their orbits in a magnetic field, in our DFT code (12 atoms): 41 s on 16 vCPUs (AMD EPYC).", "HSE06 Fermi sheets at 295 K, with their orbits in a magnetic field, in our DFT code, in which at least one calculation stopped for want of memory: 147 s on 16 vCPUs (Intel Xeon).", "HSE06 Fermi sheets at 295 K, with their orbits in a magnetic field, in our DFT code (12 atoms): 74 s on 16 vCPUs (Intel Xeon).", "HSE06 Fermi sheets at 0 K, with their orbits in a magnetic field, in our DFT code (12 atoms): 79 s on 16 vCPUs (AMD EPYC).", "PBEsol Fermi sheets at 295 K, for the sum over their triangles, in our DFT code (12 atoms): 181 s on 16 vCPUs (AMD EPYC 9755).", "HSE06 Fermi sheets at 295 K, for the sum over their triangles, in our DFT code (12 atoms): 281 s on 16 vCPUs (AMD EPYC)."]}